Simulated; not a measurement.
{"property": "formation energy and charge levels of a defect in a 2D semiconductor or insulator", "host": "monolayer MoS₂ (2H) under 4% biaxial tension", "formula": "MoS2", "defect": "an adatom of Sb", "symbol": "Sb_ad", "series": ["Adatoms on monolayer MoS₂ under 4% biaxial tension, with what is put in changing", "Sb_ad in monolayer MoS₂, with the biaxial strain changing"], "method": "Plane-wave PAW DFT in our DFT code, on a free-standing monolayer that repeats only in its plane, with no symmetry and no vibrations. r²SCAN+rVV10 made 96 rough relaxations in a cell of 48 sites at one k-point, from different sites, remade bonds, random moves and net spins, and from the lowest neutral shapes among 120 relaxations in a learned potential. The search had no starts from the learned potential PET-MAD. In 3,051 other cases its starts gave a neutral form over 0.1 eV (4% of a typical gap) below the other first starts' in 1.0%, and such a form of another defect in 2.4%. That test covered only neutral states. r²SCAN+rVV10 relaxed the lowest few at each charge in the main cell of 108 sites at Γ, and HSE06, which has no dispersion here, relaxed the lowest few of those, and each charge's shape at the next. r²SCAN+rVV10 also tried HSE06's lowest. rev-vdW-DF2 relaxed only r²SCAN+rVV10's lowest, or failing that HSE06's. Each of these three functionals has its own lattice, which is strained and held. Forces were brought under 0.025 eV/Å. The charges from −2 to +2 were tried. The screened hybrid is a single point on HSE06's structure. It is r²SCAN with a share of exact exchange that follows the sheet's calculated screening, from 5% at short range to 100% at long range. Spin–orbit coupling is only in the values that name it, which are single points with any moment along the normal. Each listed charge's lowest state in the main cell was tested by our DFT code's search for lower electronic states. A charged cell is corrected to a lone defect by our own form of the dielectric-slab correction (after Komsa and others, Phys. Rev. X 4, 031044), with r²SCAN+rVV10's static polarisabilities and the far atoms' potentials.", "lab_check_and_known_error": "This kind missed its lab check for levels, sites and ionisation energies, and passed it for the type of doping. The levels were measured by tunnelling in Mo and W dichalcogenides on substrates, while these sheets are free, and are themselves uncertain by 0.1 to 0.35 eV. With spin–orbit shifts added, HSE06's one-electron levels missed 21 measured depths by 0.30 eV on average (14% of the gap, against a mark of 10%), mostly by being shallower, and ordered 87% of clearly different pairs rightly. Its charge transition levels missed 12 by 0.29 eV (15%), the screened hybrid's by 0.27 (14%), and both ordered only 55% rightly. HSE06 had the measured type of doping in 24 of 26 cases, and the site, shape or spin in 10 of 14, some of them measured on thicker crystals, and two hosts' ionisation energies missed by 3% on average. Before doubtful measurements were set aside those were 25 of 29, 10 of 15 and, for three hosts, 6%. No formation energy was checked against a measurement. In r²SCAN+rVV10, and mostly in Mo and W dichalcogenides, a cell about twice as large moved formation energies and levels by 0.02 eV on average (under 1% of the mean energy or gap), though a shallow carrier's can move by 0.2. In that functional VASP repeated 49 formation energies to 0.02 eV on average (0.7% of their mean size), and 99 levels to under 0.01 eV (0.3% of the gap). In 59 cases from across this kind, a search with three times the starts found an HSE06 state that was over 0.1 eV lower (4% of a typical gap) at 10 of 195 charges, by up to 0.85 eV, though at none in a Mo or W dichalcogenide.", "definitions": "A defect counts as named while its guests stay near their sites and no other atom leaves its own by most of a bond. Other defects of the same atoms, such as swaps, weren't searched in full. Charge transition levels are thermodynamic, between the lowest shapes and spins found at each charge, and include the weakly screened energy of charging a sheet in vacuum. Of the band gaps, only the screened hybrid's and G₀W₀'s have that energy too, so a level just beyond another method's edge (a negative depth) can be inside a free sheet's gap. The screened hybrid's depths can be a few tenths of an eV too large, as its gap is mostly wider than G₀W₀'s and lacks spin–orbit coupling. A substrate or a dielectric would narrow the gap, and make donors and acceptors shallower. A carrier spreads over the cell if its mean weight on the outer half of the atoms is over 60% of that on all. A charge that is only such a carrier isn't counted, and a method that doesn't hold a charge has no value for its levels. A defect that is positive at mid-gap acts as a donor, and one that is negative as an acceptor, while a neutral one may still be a deep trap. There two charges are given where a level lies within 0.1 eV, and a neutral defect's spread carrier counts as given up. The screening length is 2π times the in-plane polarisability. One-electron levels are Kohn–Sham eigenvalues above that method's valence band, aligned by the far atoms with no charge correction. They're among the ten bands on either side of the last filled one, less those that spread over the cell. Without spin or spin–orbit coupling each holds two electrons. HSE06's solid reservoirs have r²SCAN+rVV10's cells, which are scaled to its own minimum unless they hold layers, chains or molecules. In a limit that is rich in one of the host's elements, the monolayer sets the other's, and no further compound is considered. A method in which the monolayer is unstable against its elements has no such limits. Heights count from the bent sheet, and nearest atoms are in Å from the defect's middle, with z along the normal. Moments are Hirshfeld's. A small v is a vacancy.", "notes": ["Sb_ad(0) is counted, in r²SCAN+rVV10 and the runs that start from it, with a net spin of 1 μB and another shape. There: One Sb lies 2.38 Å beyond the sheet's outer plane of atoms, in line with a site of S along the normal, with 1 S at 2.41 Å.", "At the charge +2, HSE06 didn't hold a further hole at the defect.", "At the charge -1, HSE06 didn't hold a further electron at the defect.", "At the charge -2, r²SCAN+rVV10 didn't hold a further electron at the defect."], "host_values": {"lattice_constants_Å": {"HSE06": [3.276], "r²SCAN+rVV10": [3.299], "rev-vdW-DF2": [3.297]}, "bonds_in_HSE06_Å": {"Mo–S": [2.42]}, "band_gap_eV": {"HSE06": 1.29, "screened hybrid": 1.76, "r²SCAN+rVV10": 0.88, "rev-vdW-DF2": 0.9, "r²SCAN+rVV10 with spin–orbit coupling": 0.88}, "valence_band_from_the_vacuum_eV": {"HSE06": -6.16, "screened hybrid": -6.36, "r²SCAN+rVV10": -5.9, "rev-vdW-DF2": -5.94, "r²SCAN+rVV10 with spin–orbit coupling": -5.9}, "static_screening_length_in_r²SCAN+rVV10_Å": 46.4, "formation_energy_eV_per_formula_unit": {"HSE06": -2.77, "r²SCAN+rVV10": -2.63, "rev-vdW-DF2": -2.54}}, "formation_energy_when_neutral_eV": {"caution": "Some of these results are doubtful; see the notes after them.", "from solid Sb (R-3m)": {"HSE06": 2.45, "r²SCAN+rVV10": 2.43, "rev-vdW-DF2": 2.37}, "notes_on_the_results": {"caution": ["At the charge 0, r²SCAN+rVV10 has another shape or spin than HSE06, and rev-vdW-DF2 starts from that."]}}, "energy_released_as_the_free_neutral_atom_joins_the_sheet_eV": {"HSE06": 0.04, "r²SCAN+rVV10": 0.36, "rev-vdW-DF2": 0.55}, "charge_with_the_Fermi_level_at_mid_gap": {"HSE06": "+1 or 0", "screened hybrid": "+1 or 0", "r²SCAN+rVV10": "+1 or 0", "rev-vdW-DF2": "0"}, "charges_stable_within_the_gap": {"HSE06": [1, 0], "screened hybrid": [1, 0]}, "charge_transition_levels": [{"transition": "(+1/0)", "caution": "Some of these results are doubtful; see the notes after them.", "from_the_vacuum_eV": {"HSE06": -5.46, "screened hybrid": -5.45, "r²SCAN+rVV10": -5.49, "rev-vdW-DF2": -5.66, "r²SCAN+rVV10 with spin–orbit coupling": -5.54}, "above_the_valence_band_eV": {"HSE06": 0.69, "screened hybrid": 0.91, "r²SCAN+rVV10": 0.41, "rev-vdW-DF2": 0.28, "r²SCAN+rVV10 with spin–orbit coupling": 0.36}, "below_the_conduction_band_eV": {"HSE06": 0.6, "screened hybrid": 0.85, "r²SCAN+rVV10": 0.47, "rev-vdW-DF2": 0.63, "r²SCAN+rVV10 with spin–orbit coupling": 0.51}, "notes_on_the_results": {"caution": ["At the charge 0, r²SCAN+rVV10 has another shape or spin than HSE06, and rev-vdW-DF2 starts from that."]}}], "agreement_of_the_methods": "HSE06, r²SCAN+rVV10 and rev-vdW-DF2 agree on the sign of the formation energy from the elements, and span 0.08 eV, or 3% of the largest. HSE06, screened hybrid, r²SCAN+rVV10 and rev-vdW-DF2 agree on its charge at mid-gap, though a level lies close to there. From the vacuum, the 4 functionals' (+1/0) levels span 0.21 eV, or 16% of HSE06's gap.", "states": [{"charge": 1, "method": "HSE06", "net_spin_μB": 2, "structure": "One Sb lies 2.43 Å beyond the sheet's outer plane of atoms, in line with a site of S along the normal, with 1 S at 2.48 Å.", "largest_moments_μB": ["Sb 1.75", "Mo 0.05", "Mo 0.05", "Mo 0.05"], "Bader_charges_e": ["Sb +0.65"], "one_electron_levels_in_the_gap_eV": {"HSE06": ["1.27 (×2): down, empty, 50% on Sb, 32% on Mo, 18% on S"], "r²SCAN+rVV10 with spin–orbit coupling": ["0.61: empty"]}, "charge_correction_eV": 0.88, "nearest_atoms": ["Sb 0.00 0.00 3.95", "S 0.00 0.00 1.47", "S -1.65 -2.86 1.52", "S 3.30 0.00 1.52", "S -3.30 0.00 1.52", "S 1.65 -2.86 1.52", "S 1.65 2.86 1.52", "S -1.65 2.86 1.52"]}, {"charge": 0, "method": "HSE06", "net_spin_μB": 3, "structure": "One Sb lies 3.36 Å beyond the sheet's outer plane of atoms, in a hollow, with 3 S at 3.85 Å. No covalent bond's length joins the Sb to the sheet.", "largest_moments_μB": ["Sb 2.80"], "Bader_charges_e": ["Sb +0.06"], "one_electron_levels_in_the_gap_eV": {"HSE06": ["0.23: up, filled, 64% on Sb, 18% on Mo, 18% on S"], "r²SCAN+rVV10 with spin–orbit coupling": ["0.30: filled", "0.78: filled"]}, "nearest_atoms": ["Sb 0.00 0.00 4.87", "S -1.63 0.95 1.51", "S 0.01 -1.89 1.51", "S 1.65 0.95 1.51", "S -3.27 -1.89 1.51", "S 3.28 -1.89 1.51", "S 0.01 3.79 1.51"], "next_states_found": [{"higher_by_eV": {"HSE06": 0.07}, "net_spin_μB": 1, "structure": "One Sb lies 2.39 Å beyond the sheet's outer plane of atoms, in line with a site of S along the normal, with 1 S at 2.42 Å."}, {"higher_by_eV": {"HSE06": 0.11}, "net_spin_μB": 3, "structure": "One Sb lies 2.38 Å beyond the sheet's outer plane of atoms, in line with a site of S along the normal, with 1 S at 2.46 Å."}]}], "lowest_neutral_shapes_of_the_search": [{"method": "r²SCAN+rVV10, roughly, in the small cell", "above_the_lowest_eV": 0.0, "net_spin_μB": 1, "structure": "One Sb lies 2.37 Å beyond the sheet's outer plane of atoms, in line with a site of S along the normal, with 1 S at 2.39 Å."}, {"method": "r²SCAN+rVV10, roughly, in the small cell", "above_the_lowest_eV": 0.07, "net_spin_μB": 3, "structure": "One Sb lies 2.85 Å beyond the sheet's outer plane of atoms, in a hollow, with 3 S at 3.42 Å. No covalent bond's length joins the Sb to the sheet."}, {"method": "r²SCAN+rVV10, roughly, in the small cell", "above_the_lowest_eV": 0.43, "net_spin_μB": 1, "structure": "One Sb lies 2.54 Å beyond the sheet's outer plane of atoms, in a hollow, with 3 S at 3.16 Å."}, {"method": "r²SCAN+rVV10, roughly, in the small cell", "above_the_lowest_eV": 0.44, "net_spin_μB": 1, "structure": "One Sb lies 1.98 Å beyond the sheet's outer plane of atoms, bridging two atoms, with 2 S at 2.51 Å."}], "run_times": ["r²SCAN+rVV10 single point in our DFT code (48 atoms): 20 s on 4 vCPUs (AMD EPYC).", "r²SCAN+rVV10 rough relaxations of the search, up to eight in turn, in our DFT code, 21 runs (49 atoms): 57 to 5,492 s each on 4 vCPUs (AMD EPYC 9755).", "relaxations with a learned potential, and not DFT (49 atoms): 2 s on one shared H100.", "r²SCAN+rVV10 single point in our DFT code, 4 runs (108 to 109 atoms): 23 to 217 s each on 16 vCPUs (AMD EPYC, AMD EPYC 9755).", "r²SCAN+rVV10 relaxation in our DFT code, 9 runs (109 atoms): 80 to 303 s each on 16 vCPUs (AMD EPYC 9755, Intel Xeon 6975P-C).", "HSE06 single point in our DFT code (108 atoms): 11 s on one H200.", "HSE06 relaxation in our DFT code, 8 runs (109 atoms): 17 to 31 s each on one H100.", "HSE06 search for a lower electronic state in our DFT code, 4 runs (109 atoms): 27 to 118 s each on one H100.", "r²SCAN+rVV10 search for a lower electronic state in our DFT code, 3 runs (109 atoms): 314 to 497 s each on 16 vCPUs (AMD EPYC 9755).", "screened hybrid single point in our DFT code (108 atoms): 22 s on one H200.", "screened hybrid single point with a search for a lower electronic state in our DFT code, 2 runs (109 atoms): 70 to 72 s each on one H100.", "rev-vdW-DF2 single point in our DFT code (108 atoms): 31 s on 16 vCPUs (AMD EPYC).", "rev-vdW-DF2 relaxation with a search for a lower electronic state in our DFT code, 2 runs (109 atoms): 254 to 311 s each on 16 vCPUs (AMD EPYC 9755).", "r²SCAN+rVV10 spin–orbit single point in our DFT code (108 atoms): 16 s on one H200.", "r²SCAN+rVV10 spin–orbit single point with a search for a lower electronic state in our DFT code, 2 runs (109 atoms): 37 to 38 s each on one H100."]}